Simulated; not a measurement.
{"formula": "Sc6HfIn5", "space_group": "Immm", "property": "Bader charges", "method": {"name": "r²SCAN, with Bader's analysis of the density", "program": "our DFT code", "known_error": "In our tests on over 100 crystals, our DFT code's and VASP's mean charges of an element differed by 0.01 e in the median, and by about 0.3 e at most, in perchlorates, where our DFT code's match a calculation with all the electrons."}, "notes": ["Sites are numbered by element in the order of the structure's list, and are given only where an element's atoms differ by 0.05 e or more.", "A Bader charge is not an oxidation state: in a salt it's usually smaller, and in an alloy it also counts how the atoms share the space.", "Our own script averages the atoms' charges, and gives any maximum of the density on a bond between two like atoms of a non-metal or metalloid to those atoms.", "The values leave out spin–orbit coupling."], "caution": "Some of these results are doubtful; see the notes after them.", "structure": {"cell": {"a": 4.614, "b": 8.357, "c": 14.028}, "sites": [["Sc", "4g", 0, 0.2595, 0], ["Sc", "8l", 0, 0.2466, 0.332], ["Hf", "2b", 0, 0.5, 0.5], ["In", "2c", 0.5, 0.5, 0], ["In", "4i", 0, 0, 0.1544], ["In", "4j", 0.5, 0, 0.3291]], "relaxed_in": "r²SCAN", "starting_structure": "a calculated one from the Alexandria database"}, "values": {"mean_charges_e": null}, "ground_state": {"method": "r²SCAN", "program": "our DFT code", "energy_above_hull_meV_per_atom": 58, "magnetic_order": "ferromagnetic"}, "notes_on_the_results": {"notes": ["A run for this analysis departs from the ground state's: a moment differs by 0.97 μB. So one of the two isn't converged, or they are in different states. For that reason its figures, which follow, don't count as the crystal's values.", "Bader charges, in e, as each element's mean: Sc +1.27, Hf −0.40 and In −1.45.", "Where an element's atoms differ, their charges by site are: In1 −1.33, In2 −1.58 and In3 −1.37.", "The atoms' regions have mean volumes, in Å³, of: Sc 13.7, Hf 28.1 and In 32.0.", "The remaining notes are on the crystal's structure and ground state.", "DFT often gives a metal weak moments that the real one lacks, so this one's may not be real."]}, "run_times": {"this_property": ["Our DFT code, r²SCAN single point with Bader charges (12 atoms, 324 k-points, spin-polarised): 9.4 min on 16 vCPUs (AMD EPYC)."]}}